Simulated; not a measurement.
{"formula": "Y3Bi2Te", "space_group": "P-3m1", "property": "Bader charges", "method": {"name": "r²SCAN+rVV10, with Bader's analysis of the density", "program": "our DFT code", "known_error": "In our tests on over 100 crystals, our DFT code's and VASP's mean charges of an element differed by 0.01 e in the median, and by about 0.3 e at most, in perchlorates, where our DFT code's match a calculation with all the electrons."}, "notes": ["A Bader charge is not an oxidation state: in a salt it's usually smaller, and in an alloy it also counts how the atoms share the space.", "Our own script averages the atoms' charges, and gives any maximum of the density on a bond between two like atoms of a non-metal or metalloid to those atoms.", "Electrons between the atoms, as in an electride, count as an atom's unless the density has a maximum there.", "The values leave out spin–orbit coupling."], "values": {"mean_charges_e": {"Y": 1.69, "Bi": -1.76, "Te": -1.54}, "mean_basin_volumes_Å3": {"Y": 17.4, "Bi": 44.0, "Te": 42.4}}, "structure": {"cell": {"a": 4.416, "c": 10.813}, "sites": [["Y", "1a", 0, 0, 0], ["Y", "2d", "1/3", "2/3", 0.3311], ["Bi", "2d", "1/3", "2/3", 0.8318], ["Te", "1b", 0, 0, 0.5]], "relaxed_in": "r²SCAN+rVV10", "starting_structure": "a guess, made by putting other elements into a known structure and scaling its cell"}, "ground_state": {"method": "r²SCAN+rVV10", "program": "our DFT code", "energy_above_hull_meV_per_atom": 9, "magnetic_order": "none"}, "notes_on_the_results": {"notes": ["The remaining notes are on the crystal's structure and ground state.", "The crystal lies 9 meV per atom above another structure of this formula, one from OQMD in space group Immm."]}, "run_times": {"this_property": ["Our DFT code, r²SCAN+rVV10 single point with Bader charges (6 atoms, 605 k-points): 32 s on 4 vCPUs (Intel Xeon)."]}}